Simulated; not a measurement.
{"formula": "Sc2Zr3C4", "space_group": "C2/m", "property": "plasma frequency and Fermi velocity", "method": {"name": "r²SCAN", "program": "The DFT code and BoltzTraP2 26.3.1", "known_error": "In our tests on 28 metals, its plasma frequencies missed the measured ones by 13% in the median and were mostly too high, most of all in the magnets Fe and FeSn, at 1.7 and 2.6 times the measured."}, "notes": ["BoltzTraP2 interpolated the bands from 448 irreducible k-points. The sums over the Fermi surface are at 300 K, without spin–orbit coupling. The plasma frequency is Drude's, unscreened. All electrons are taken to have one mean free path λ, which isn't calculated. Correlations that make electrons heavier are left out.", "These are the figures of the magnetic order that is given, and can change much with that order."], "caution": "The crystal's structure or ground state is in some doubt; see the notes after the results.", "structure": {"cell": {"a": 11.087, "b": 3.333, "c": 8.25, "beta": 120.56}, "sites": [["Sc", "4i", 0.3881, 0, 0.6112], ["Zr", "2a", 0, 0, 0], ["Zr", "4i", 0.2039, 0, 0.8094], ["C", "4i", 0.2059, 0, 0.301], ["C", "4i", 0.3988, 0, 0.0995]], "relaxed_in": "r²SCAN", "starting_structure": "a calculated one from the Alexandria database"}, "values": {"plasma_frequency_eV": 2.73, "rms_fermi_velocity_1e5_m_per_s": 3.95, "resistivity_times_mean_free_path_1e-16_ohm_m2": 28.5, "lowest_plasma_frequency_eV": 2.07, "highest_plasma_frequency_eV": 3.17, "resistivity_times_mean_free_path_along_best_axis_1e-16_ohm_m2": 23.7, "resistivity_times_mean_free_path_along_worst_axis_1e-16_ohm_m2": 46.0, "spin_polarisation_of_current_percent": 1}, "ground_state": {"method": "r²SCAN", "program": "dft", "energy_above_hull_meV_per_atom": 16, "magnetic_order": "ferromagnetic", "kind_of_order_is_decided_in_this_method": false}, "notes_on_the_results": {"notes": ["The plasma frequency is 3.17 eV along b, 2.82 at 7° from the normal to the bc plane and 2.07 at 7° from c, with a root mean square of 2.73.", "The resistivity times λ is 23.7 × 10⁻¹⁶ Ω m² at 3° from the normal to the bc plane, 24.3 along b and 46.0 at 3° from c, with a harmonic mean of 28.5.", "The mean plasma frequency is 1.94 eV for the majority spin and 1.92 eV for the minority spin, which add in squares. In these sums the two spins have 0.08 and 0.19 states per eV and atom, with root-mean-square velocities of 5.19 and 3.31 × 10⁵ m/s. With one relaxation time, the current's spin polarisation is 1%, in favour of the majority spin.", "The remaining notes are on the crystal's structure and ground state.", "The magnetic order is undecided, since no order with opposed spins was tried. DFT often gives a metal weak moments that the real one lacks, so this one's may not be real."]}, "run_times": {"this_property": ["r²SCAN single point with band energies, 3 runs (9 atoms, 735 k-points, spin-polarised): from 24 s (bands at 184 k-points) to 27 s (bands at 320 k-points) on 16 vCPUs (AMD EPYC), summing to 77 s.", "BoltzTraP2, band interpolation and Boltzmann transport, 2 runs (9 atoms, 8 bands): 5 s (448 irreducible k-points) and 6 s (184 irreducible k-points) on 4 vCPUs (AMD EPYC).", "Together these used 21 vCPU-minutes."]}}